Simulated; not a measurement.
{"formula": "BaRhIrGa2", "space_group": "I-4m2", "property": "Mössbauer parameters", "of": {"nucleus": "193Ir"}, "method": {"name": "r²SCAN", "program": "dft", "known_error": "These runs use's own PAW data, which differ from the ground state's."}, "notes": ["Spin–orbit coupling is left out, which can move the gradients at and beside Ir. In our tests it moved some heavy elements' by next to nothing, and Bi's in Bi₂Se₃ by over half."], "structure": {"cell": {"a": 4.415, "c": 10.604}, "sites": [["Ba", "2a", 0, 0, 0], ["Rh", "2c", 0, 0.5, 0.25], ["Ir", "2d", 0, 0.5, 0.75], ["Ga", "4e", 0, 0, 0.3553]], "relaxed_in": "r²SCAN", "starting_structure": "a calculated one from the Open Quantum Materials Database"}, "values": {"sites": {"Ir": {"isomer_shift_mm_per_s": -0.07, "quadrupole_splitting_mm_per_s": 3.77, "Vzz_1e21_V_per_m2": 24.5, "asymmetry": 0, "Vzz_axis": "along c"}}}, "ground_state": {"method": "r²SCAN", "program": "dft", "energy_above_hull_meV_per_atom": 48, "magnetic_order": "none"}, "notes_on_the_results": {"notes": ["The parameters are for atoms at rest. Velocities are for the γ ray of 73 keV. The splitting has the sign of eQVzz, for the ground level's tabulated quadrupole moment Q of +751 mb (Stone, IAEA, INDC(NDS)-0833, 2021).", "By Löwdin's projections in the DFT code, Ir's d orbitals hold 8.14 electrons, and dxy + dx²−y² − (dxz + dyz)/2 − dz² is −0.20, with z along the axis of Vzz. These counts move charge from anions to cations, so they compare only between sites with like neighbours, and to about 0.03 electron. A positive imbalance makes Vzz more positive, but uneven p orbitals, which aren't counted, often outweigh it.", "The isomer shift is against Ir metal, from the density at the nucleus by a straight line that is fitted to the measured shifts of 7 sites. So few sites make the known error itself unsure, and five of them are complex ions, which we calculated in salts of our own choice."]}, "run_times": {"this_property": ["r²SCAN single point with electric field gradients (5 atoms, 4,000 k-points): 70 s on 4 vCPUs (Intel Xeon).", "r²SCAN single point with electric field gradients on a coarser k-mesh as a check (5 atoms, 1,944 k-points): 27 s on 4 vCPUs (Intel Xeon).", "r²SCAN single point (5 atoms, 864 k-points): 16 s on 4 vCPUs (AMD EPYC).", "Together these used 7.5 vCPU-minutes."]}}